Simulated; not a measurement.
{"formula": "Nb0.75V2.25B2", "space_group": "P4/mbm", "property": "random alloy", "of": {"alloy": "(Nb1-xVx)3B2", "x": 0.75}, "method": {"name": "r²SCAN on a special quasirandom cell of 60 atoms, at 0 K and without the entropy of mixing", "program": "The DFT code, and icet 4.0 for the arrangement", "known_error": "We have no test on such alloys, and in our tests on eight alloys of two metals, the mixing energy missed the measured or fitted one by 17 meV per atom on average, and by 48 in Cu–Au."}, "notes": ["Neither end member was found to have moments, and the cell was calculated without spin.", "Nb is spread evenly over 2 kinds of site, though real atoms may prefer one.", "The formation energy is relative to bcc V, bcc Nb and α-rhombohedral B."], "structure": {"cell": {"a": 5.845, "c": 3.091}, "sites": [[{"Nb": 0.25, "V": 0.75}, "2a", 0, 0, 0], [{"Nb": 0.25, "V": 0.75}, "4h", 0.1786, 0.6786, 0.5], ["B", "4g", 0.391, 0.891, 0]], "relaxed_in": "r²SCAN", "starting_structure": "one between the relaxed Nb3B2 and V3B2, both begun in the structure of Nb3B2, which is a calculated one from the Materials Project"}, "values": {"mixing_energy_meV_per_atom": 61.5, "interaction_parameter_eV_per_shared_site": 0.547, "formation_energy_eV_per_atom": -0.714, "density_g_per_cm3": 6.48, "volume_Å3_per_atom": 10.56, "volume_above_vegards_law_percent": 1.0}, "ground_state": {"method": "r²SCAN", "program": "dft", "energy_above_hull_meV_per_atom": 74}, "notes_on_the_results": {"notes": ["Among measured and predicted phases the hull is of V3B2 (P4/mbm) and Nb2VB2 (P4/mbm), and lies 12 meV per atom below the end members in this structure, from which the mixing energy is taken.", "The mixing energy takes the end members on the cell's own k-points, and would be 61.3 meV per atom with them on their usual meshes. In our tests on small cells of metals, the k-points left errors of up to 4 meV per atom in the mixing energy.", "The structure is the supercell's average, in Nb3B2's symmetry, and the atoms lie up to 0.11 Å from its sites. A learned potential took the relaxation's first steps, and DFT finished it."]}, "run_times": {"this_property": ["r²SCAN single point, 13 runs: from 3 s (10 atoms, 72 k-points, spin-polarised) to 67 s (20 atoms, 128 k-points, spin-polarised, light settings) on 4 vCPUs, summing to 3.3 min.", "r²SCAN relaxation (10 atoms, 300 k-points, 5 steps): 10 s on 4 vCPUs (Intel Xeon 6975P-C).", "r²SCAN single point with band energies (10 atoms, 350 k-points, bands at 183 k-points): 14 s on 4 vCPUs (Intel Xeon 6975P-C).", "The learned potential PET-OMat, first guess at the structure, which DFT may not use (10 atoms): 7 s on 4 vCPUs (AMD EPYC).", "r²SCAN single point, 10 runs: from 9 s (10 atoms, 288 k-points, light settings) to 19 s (10 atoms, 288 k-points, spin-polarised, light settings) on 4 vCPUs (Intel Xeon), summing to 2.1 min.", "r²SCAN single point, 3 runs: from 26 s (10 atoms, 1,008 k-points) to 3.9 min (60 atoms, 168 k-points) on 16 vCPUs (Intel Xeon), summing to 4.9 min.", "r²SCAN relaxation (10 atoms, 400 k-points, 6 steps): 11 s on 4 vCPUs (Intel Xeon).", "r²SCAN relaxation (60 atoms, 80 k-points, 4 steps): 2.1 min on 16 vCPUs (Intel Xeon).", "r²SCAN single point with band energies (10 atoms, 448 k-points, bands at 213 k-points): 4 s on 16 vCPUs (Intel Xeon).", "The learned potential PET-MAD, relaxations of the shaken end members, with the choice of their supercell (60 atoms): 17 s on 4 vCPUs (AMD EPYC).", "icet and the learned potential PET-MAD, search for a special quasirandom structure, and its relaxation to start DFT from (60 atoms): 25 s on 4 vCPUs (AMD EPYC).", "Together these used 2.3 vCPU-hours.", "Its runs, timed or not, include those on its pure end members."]}}